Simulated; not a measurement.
{"formula": "Sc5Ni4Ag", "space_group": "P4/mmm", "property": "relaxed structure and formation energy", "method": {"name": "r²SCAN", "program": "dft", "known_error": "On alloys and other crystals with few anions or none in our tests, it missed measured formation enthalpies by 0.05 eV per atom and volumes by 1.5% on average. Its competing phases and elements may have used any of our builds. Put on one zero, their energies agreed within 0.13 meV per atom in nine of ten, but about one magnetic run in fifty ended in another state."}, "notes": ["A learned potential took the relaxation's first steps, and DFT finished it. No distortion of lower symmetry was looked for, except any that an order of spins or orbitals brings, so the crystal may be unstable against one.", "The hull is built from a list of measured and predicted phases of these elements, in the same method. Most of those were relaxed by a learned potential and then loosely by DFT, which in a few left the potential's cell as it was.", "In our tests the cohesive energies of 22 transition metals missed by 0.4 eV per atom on average, and a compound carries its elements' errors in proportion.", "The states at the Fermi level are averaged over about 0.1 eV.", "A label such as Sc1 counts that element's sites, in the structure's order.", "The formation energy is relative to hcp Sc (ferromagnetic in r²SCAN, unlike the real metal; the moments lower that metal by about 40 meV per Sc atom), ferromagnetic fcc Ni and fcc Ag.", "Our list of phases has no other structure of this formula, so none was compared."], "values": {"formation_energy_eV_per_atom": -0.424, "energy_above_hull_meV_per_atom": 2, "cohesive_energy_eV_per_atom": 4.59, "band_gap_eV": 0.0, "states_at_fermi_level_per_eV_per_atom": 0.74, "unenhanced_sommerfeld_coefficient_mJ_per_K2_per_mol_of_atoms": 1.75, "density_g_per_cm3": 5.74, "volume_Å3_per_atom": 16.43, "magnetic_order": "none", "dimensions_of_bonding": 3, "is_polar": false, "nearest_neighbours_Å": {"Sc–Ni": 2.71, "Sc–Ag": 2.97}, "neighbours": {"Sc1": "8 Ni at 2.73 Å and 6 Sc (2 at 3.12 and 4 at 3.17 Å)", "Sc2": "8 Ni (4 at 2.73 and 4 at 2.74 Å) and 6 Sc (1 at 3.10, 1 at 3.12 and 4 at 3.17 Å)", "Sc3": "4 Ni at 2.71 Å, 4 Ag at 2.97 Å and 5 Sc (1 at 3.10 and 4 at 3.17 Å)", "Ni1": "8 Sc at 2.73 Å and 6 Ni (1 at 3.11, 1 at 3.14 and 4 at 3.17 Å)", "Ni2": "8 Sc (4 at 2.71 and 4 at 2.74 Å) and 5 Ni (1 at 3.14 and 4 at 3.17 Å)", "Ag": "8 Sc at 2.97 Å and 4 Ag at 3.17 Å"}, "shortest_distances_of_other_pairs_Å": {"Ni–Ag": 3.47}, "lowest_mixture_of_other_formulas": [{"formula": "Sc3Ni2Ag", "space_group": "P4/mmm", "share_of_atoms": 0.6, "formation_energy_eV_per_atom": -0.401, "structure_is_by_analogy": true}, {"formula": "ScNi", "space_group": "Pm-3m", "share_of_atoms": 0.4, "formation_energy_eV_per_atom": -0.466, "structure_is_from": "the Materials Project"}], "energy_above_that_mixture_meV_per_atom": 2}, "structure": {"cell": {"a": 3.172, "c": 16.322}, "sites": [["Sc", "1a", 0, 0, 0], ["Sc", "2g", 0, 0, 0.1909], ["Sc", "2g", 0, 0, 0.3809], ["Ni", "2h", 0.5, 0.5, 0.0952], ["Ni", "2h", 0.5, 0.5, 0.2875], ["Ag", "1d", 0.5, 0.5, 0.5]], "relaxed_in": "r²SCAN", "before_relaxation": {"source": "a calculated one from the Alexandria database", "space_group": "P4/mmm", "cell": {"a": 3.179, "c": 16.633}, "sites": [["Sc", "1a", 0, 0, 0], ["Sc", "2g", 0, 0, 0.1911], ["Sc", "2g", 0, 0, 0.3801], ["Ni", "2h", 0.5, 0.5, 0.0957], ["Ni", "2h", 0.5, 0.5, 0.2883], ["Ag", "1d", 0.5, 0.5, 0.5]]}}, "notes_on_the_results": {"notes": ["The relaxed crystal is itself among the listed phases, one from Alexandria.", "No lower state came from starting with parallel or opposed spins."]}, "run_times": {"relaxation_and_ground_state": ["The learned potential PET-OMat, first guess at the structure, which DFT may not use (10 atoms): 8 s on 4 vCPUs (Intel Xeon).", "r²SCAN single point, 9 runs (10 atoms): from 11 s (256 k-points, light settings) to 27 s (256 k-points, spin-polarised, light settings) on 4 vCPUs (AMD EPYC), summing to 3.0 min.", "r²SCAN single point, 2 runs (20 atoms, 128 k-points, spin-polarised, light settings): 16 to 17 s each on 16 vCPUs (AMD EPYC).", "r²SCAN relaxation, 2 runs (10 atoms): 11 s (288 k-points, 5 steps) and 12 s (512 k-points, 4 steps) on 16 vCPUs (AMD EPYC).", "r²SCAN single point with band energies (10 atoms, 288 k-points, bands at 162 k-points): 12 s on 16 vCPUs (AMD EPYC).", "Together these used 31 vCPU-minutes."]}}